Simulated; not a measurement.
{"formula": "SrPt3Si", "space_group": "C2/m", "property": "plasma frequency and Fermi velocity", "method": {"name": "r²SCAN", "program": "The DFT code and BoltzTraP2 26.3.1", "known_error": "In our tests on 28 metals, its plasma frequencies missed the measured ones by 13% in the median and were mostly too high, most of all in the magnets Fe and FeSn, at 1.7 and 2.6 times the measured."}, "notes": ["BoltzTraP2 interpolated the bands from 826 irreducible k-points. The sums over the Fermi surface are at 300 K, without spin–orbit coupling. The plasma frequency is Drude's, unscreened. All electrons are taken to have one mean free path λ, which isn't calculated. Correlations that make electrons heavier are left out."], "values": {"plasma_frequency_eV": 3.49, "rms_fermi_velocity_1e5_m_per_s": 4.8, "resistivity_times_mean_free_path_1e-16_ohm_m2": 20.9, "lowest_plasma_frequency_eV": 3.26, "highest_plasma_frequency_eV": 3.64, "resistivity_times_mean_free_path_along_best_axis_1e-16_ohm_m2": 19.1, "resistivity_times_mean_free_path_along_worst_axis_1e-16_ohm_m2": 24.7}, "structure": {"cell": {"a": 11.709, "b": 5.838, "c": 5.4, "beta": 92.33}, "sites": [["Sr", "4i", 0.1431, 0, 0.5001], ["Pt", "4e", 0.25, 0.25, 0], ["Pt", "4g", 0, 0.2268, 0], ["Pt", "4i", 0.3981, 0, 0.3598], ["Si", "4i", 0.3811, 0, 0.7839]], "relaxed_in": "r²SCAN", "starting_structure": "a calculated one from the Alexandria database"}, "ground_state": {"method": "r²SCAN", "program": "dft", "energy_above_hull_meV_per_atom": 77, "magnetic_order": "none"}, "notes_on_the_results": {"notes": ["The plasma frequency is 3.64 eV at 28° from [10−1], 3.56 along b and 3.26 at 13° from [101], with a root mean square of 3.49. On their own k-mesh, these sums have 0.37 states per eV and atom at the Fermi level.", "The resistivity times λ is 19.1 × 10⁻¹⁶ Ω m² along b, 19.8 at 29° from c and 24.7 at 6° from [101], with a harmonic mean of 20.9."]}, "run_times": {"this_property": ["r²SCAN single point with band energies, 5 runs (10 atoms, 256 k-points): from 13 s (bands at 114 k-points) to 26 s (bands at 826 k-points) on 16 vCPUs, summing to 96 s.", "BoltzTraP2, band interpolation and Boltzmann transport, 3 runs (10 atoms, 5 bands): from 4 s (114 irreducible k-points) to 7 s (826 irreducible k-points) on 4 vCPUs (Intel Xeon), summing to 16 s.", "Together these used 27 vCPU-minutes."]}}